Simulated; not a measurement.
{"formula": "Yb2PI", "space_group": "R-3m", "property": "orbital make-up of the electronic states", "method": {"name": "r²SCAN+rVV10, with Löwdin's projections of the states", "program": "our DFT code", "known_error": "In our tests on 61 crystals, our DFT code and VASP agreed within 0.05 eV on a centre and 1 point on a share nine times in ten, but another choice of orbitals often changes a share by 10 to 60% of itself, and typically moves a centre by 0.1 eV, or by 0.3 for an early metal's d and 0.7 for a metal's p."}, "notes": ["Our DFT code projects the states on free atoms' orbitals, made orthogonal by Löwdin's method, and our own script averages over energy, so counts and shares are approximate.", "A shell's centre is the mean energy of the middle 80% of its filled states, over all its element's atoms, and its marks are the means around their 10% and 90% points. Its count includes its share of the bonds, so a formally empty shell has one too.", "Energies are from the Fermi level, and states are counted down to −12 eV, or −17 for Yb 5d, P 3p and I 5p. A shell may have gaps between its marks, so its centre is a mean and needn't be a level. Weight in a distant band can pull a mark far out, and the centre too.", "Densities of states are of both spins, and are converged to about 5%, except beside narrow peaks and in dips. Those at the Fermi level are averaged over about 0.1 eV, so beside a steep edge they take in its tail.", "Most metals' empty p shells aren't projected on, so their neighbours' counts and shares take in part of that weight.", "The d shell of Yb is wide enough to take in part of the neighbours' states, so its weight in the filled states and at the Fermi level can be too high.", "These states are calculated without spin–orbit coupling, which would split I 5p and Yb 4f.", "The remaining notes are on the crystal's structure and ground state.", "r²SCAN binds trivalent Yb too weakly, by about 0.6 eV for each Yb atom beyond its usual error, and divalent YbCl₂ by 0.4, in our tests against measurement."], "caution": "Some of these results are doubtful; see the notes after them.", "structure": {"cell": {"a": 4.164, "c": 21.485}, "sites": [["Yb", "6c", 0, 0, 0.2677], ["P", "3a", 0, 0, 0], ["I", "3b", 0, 0, 0.5]], "relaxed_in": "r²SCAN+rVV10", "starting_structure": "a calculated one from the Alexandria database"}, "values": {"filled_shells": {"Yb 5d": {"electrons_per_atom": 1.7, "centre_eV": null, "lower_mark_eV": null, "upper_mark_eV": -1.0}, "Yb 4f": {"electrons_per_atom": 13.8, "centre_eV": -0.2, "lower_mark_eV": -0.3, "upper_mark_eV": -0.1}, "P 3p": {"electrons_per_atom": 3.9, "centre_eV": -2.83, "lower_mark_eV": -3.7, "upper_mark_eV": -2.3}, "I 5p": {"electrons_per_atom": 5.1, "centre_eV": -5.57, "lower_mark_eV": -6.5, "upper_mark_eV": -4.3}}, "states_at_the_fermi_level_per_eV_per_atom": 0.68, "mean_states_per_eV_per_atom_in_ranges_from_the_fermi_level": {"−1.5 to 0 eV": 4.67, "−0.3 to 0 eV": 22.65, "0 to 0.3 eV": 0.18, "0 to 1.5 eV": 0.32}, "shares_at_the_fermi_level_percent": {"Yb 4f": 96, "Yb 5d": 2, "P 3p": 1}, "states_at_the_fermi_level_per_eV_per_atom_of_its_element": {"Yb 5d": 0.034, "Yb 4f": 1.3, "P 3p": 0.033, "I 5p": 0.012}}, "ground_state": {"method": "r²SCAN+rVV10", "program": "our DFT code", "energy_above_hull_meV_per_atom": 0, "magnetic_order": "none"}, "notes_on_the_results": {"notes": ["Part of Yb 5d lies far down, among the s bands, which pull its lower mark down to −12.4 eV, and can pull its centre too, which comes out at −4.84 eV, so neither is given as a value.", "Averaged over about 0.1 eV, the curve that gives the ranges' means has 3.147 at its own Fermi level, so the figures at the Fermi level depend much on how the states are smeared and sampled.", "Within 1.5 eV of the Fermi level the density of states, per eV and atom and averaged over about 0.1 eV, is highest (31.22) at −0.20 eV. It stays above half of that from −0.33 to −0.08 eV. Unaveraged, it is under 0.002, as in a gap or a very light band, from about −2.11 to −0.46 eV.", "The remaining notes are on the crystal's structure and ground state.", "r²SCAN puts ytterbium's filled 4f states too high, which often closes a gap. In that functional the crystal's electrons nearly fill whole bands, so the real one may well be a semiconductor.", "Spin–orbit coupling takes the ground state's density of states at the Fermi level from 0.68 to 3.54 per eV per atom. So large a change may come from a sharp peak, and is then unreliable."]}, "run_times": {"this_property": ["Our DFT code, r²SCAN+rVV10 single point with density of states (4 atoms, 10×10×10 k-mesh, 18×18×18 k-mesh for the density of states): 37 s on 16 vCPUs (Intel Xeon)."]}}